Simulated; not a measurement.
{"reaction": "Ga(tBu)3 + HF → Ga(tBu)2F + isobutane", "what": "Exchange of tBu in tris(tert-butyl)gallium with HF, in the gas", "ligands": {"tBu": "tert-butyl"}, "about": "Each species is calculated as one uncharged molecule in vacuum, in its lowest form found, whatever its form in a real solid, liquid or vapour. Molecules are chosen to fill series, and some have never been made.", "series": ["Exchange of X in GaX3 with HF, in the gas", "Exchange of tBu in Ga(tBu)3 with a co-reactant, in the gas"], "method": {"program": "The DFT code, in Gaussian basis sets, with all electrons and scalar relativity (X2C).", "structures": "Shapes, conformers and spins were searched with the learned potential OrbMol-v2. The lowest few of each spin were then relaxed in PBE0-D3(BJ), which also gave the harmonic vibrations. That used x2c-TZVPPall on C and H, and the energies' basis on other atoms.", "energies": "Single points on those structures, each with a search for lower electronic states, in x2c-TZVPPall (quadruple zeta from K on) with added diffuse functions, and with no counterpoise correction. Open shells are unrestricted, and so is a singlet where that lowers it. Each species has the spin that is lowest in ωB97M-V, which is the main method. ωB97M(2) is a double hybrid.", "CCSD(T)": "On restricted Hartree–Fock orbitals, in x2c-TZVPPall, plus MP2's change on going to x2c-QZVPPall with added diffuse functions. Hf to Hg instead have cc-pwCVTZ-PP and cc-pwCVQZ-PP, with core potentials. The valence is correlated, with any shells just under it, and the rest is frozen. It isn't extrapolated to a complete basis.", "thermal_terms": "An ideal gas at 1 bar, of rigid rotors with PBE0-D3(BJ)'s unscaled harmonic vibrations. The entropy of modes under about 100 cm⁻¹ is damped by Grimme's formula. Only one conformer counts, so entropies and free energies of floppy molecules are rough. All the methods share these terms, and the spin–orbit shift.", "charges_and_bond_orders": "Intrinsic charges and spin populations come from the DFT code's own form of intrinsic atomic orbitals, and bond orders are Wiberg–Mayer indices in similar orbitals.", "spin_orbit_coupling": "Only degenerate radicals' first-order lowering is counted, from their PBE0 orbitals, or for a free atom from the DFT code's built-in PBE atom."}, "check_against_measurements": "On 30 measured exchange enthalpies (nearly all the mean, per ligand, of replacing all of a centre's halides, methyls or hydrides with HF or water), ωB97M-V is off by a mean of 5 kJ/mol (11%), and passes the marks that were set beforehand. Its changes between like molecules are 19% off, and 58 of the 58 clear ones have the right sign. The other methods' mean errors are PBE0-D3(BJ) 15% on 32, r²SCAN-D4 10% on 32, ωB97M(2) 9.7%, CCSD(T) 7.6%. Cases that the two ωB97M functionals were probably fitted to don't count for those.", "check_of_the_search": "Of 139 random reactions that were searched again, with 2.5 times the effort and other random starts, 0 of 263 species and 2 of 32 saddles came out over 4 kJ/mol lower. The largest fall in a barrier was 41 kJ/mol (13%). The reaction enthalpies moved by a mean of 0.1 kJ/mol (0.04%). That leaves out 1 whose repeat hadn't ended.", "products_less_reactants": {"enthalpy_at_298_K_kJ_per_mol": {"ωB97M-V": -145.8, "PBE0-D3(BJ)": -143.4, "r²SCAN-D4": -158.7, "ωB97M(2)": -147.6, "CCSD(T)": -138.8}, "agreement": "The 5 values agree on its sign. They span 20 kJ/mol, or 14% of ωB97M-V's.", "its_parts_kJ_per_mol": {"ωB97M-V electronic energy": -150.4, "spin–orbit shift": 0.0, "PBE0-D3(BJ) zero-point energy": 7.9, "heating to 298 K": -3.3}, "PBE0-D3(BJ)_entropy_at_298_K_J_per_mol_K": 48, "ωB97M-V_Gibbs_energy_at_1_bar_kJ_per_mol": {"298 K": -160, "500 K": -169, "700 K": -177}, "D3(BJ)_dispersion's_part_of_PBE0's_value_kJ_per_mol": 23.6}, "barrier": {"path": "One step, in the reactant's spin, in which one molecule of the co-reactant binds to the centre, and passes a hydrogen to the leaving ligand's donor atom. No other mechanism was searched, and one may be faster. Any complex of the two reactants isn't calculated here. Where a Lewis acid meets a base such as NH3 or H2O, the barrier from their complex can be higher by 100 kJ/mol or more.", "search": "It's the lowest found in 32 tries with the learned potential OrbMol-v2, refined in PBE0-D3(BJ). Only the potential's own saddle, which lies close by, was followed downhill to both sides.", "check_against_measurements": "This kind of step is unchecked, as the check had no such case. A check on 9 measured activation energies (of β-hydride elimination from alkyls of B, Al and Ga, and of the decay of SiH4, Si2H6 and GeH4) missed its marks, as only 5 gave a saddle in PBE0. With ωB97M-V added for such saddles, 9 of the same cases give one, and ωB97M-V is off by a mean of 10 kJ/mol (6.3%), and most on Si2H6, whose saddle lies under its products. Its changes between like molecules are 83% off, and too few are clear for a verdict.", "from_the_separate_reactants_to_the_saddle_without_tunnelling": {"enthalpy_at_298_K_kJ_per_mol": {"ωB97M-V": 7.3, "PBE0-D3(BJ)": 4.5, "r²SCAN-D4": -10.7, "ωB97M(2)": 11.8, "CCSD(T)": 17.2}, "agreement": "The 5 values disagree on its sign. They span 28 kJ/mol, or 383% of ωB97M-V's.", "its_parts_kJ_per_mol": {"ωB97M-V electronic energy": 12.0, "spin–orbit shift": 0.0, "PBE0-D3(BJ) zero-point energy": 0.6, "heating to 298 K": -5.3}, "PBE0-D3(BJ)_entropy_at_298_K_J_per_mol_K": -143, "ωB97M-V_Gibbs_energy_at_1_bar_kJ_per_mol": {"298 K": 50, "500 K": 79, "700 K": 108}, "D3(BJ)_dispersion's_part_of_PBE0's_value_kJ_per_mol": -9.8}, "saddle_in_PBE0-D3(BJ)": {"imaginary_wavenumber_cm⁻¹": 760, "breaking": [{"bond": "F–H", "length_Å": 1.107, "order": 0.42}, {"bond": "Ga–C", "length_Å": 2.225, "order": 0.47}], "forming": [{"bond": "C–H", "length_Å": 1.504, "order": 0.28}, {"bond": "Ga–F", "length_Å": 2.135, "order": 0.25}], "moving_hydrogen's_intrinsic_charge_e": 0.38, "centre's_intrinsic_charge_e": 0.82, "atoms_Å": "Ga 0.000 0.000 0.000; C 0.307 -1.129 2.395; C 1.053 0.141 1.955; C 0.608 1.296 2.846; C 2.550 -0.107 2.174; H 0.507 -1.312 3.458; H -0.780 -1.049 2.296; H 0.634 -2.017 1.850; H 1.084 2.238 2.563; H -0.472 1.448 2.814; H 0.877 1.090 3.890; H 3.152 0.773 1.935; H 2.729 -0.351 3.229; H 2.920 -0.935 1.571; C -0.467 -2.648 -1.073; C 0.558 -1.521 -1.162; C 1.939 -2.056 -0.812; C 0.598 -0.980 -2.591; H -1.473 -2.314 -1.339; H -0.514 -3.085 -0.072; H -0.200 -3.456 -1.767; H 2.227 -2.835 -1.531; H 2.700 -1.275 -0.853; H 1.972 -2.510 0.181; H -0.381 -0.643 -2.936; H 0.930 -1.770 -3.277; H 1.299 -0.146 -2.691; C -1.454 2.519 0.135; C -1.710 1.032 -0.081; C -2.310 0.840 -1.473; C -2.709 0.520 0.952; H -2.393 3.076 0.020; H -1.065 2.735 1.130; H -0.741 2.918 -0.589; H -3.259 1.389 -1.544; H -1.656 1.224 -2.259; H -2.525 -0.208 -1.695; H -2.366 0.672 1.977; H -2.929 -0.544 0.825; H -3.660 1.060 0.848; F 1.580 1.413 -0.255; H 1.434 0.906 0.717"}}, "rates": {"method": "Transition-state theory for this one path, with no tunnelling or recrossing, for a free precursor molecule in 100 Pa of the co-reactant. It's capped where the step or its reverse would outrun the collisions of hard spheres 5 Å across. Where the two bind by over about 90 kJ/mol, most of the precursor can be held as their complex, and reacts more slowly than this. It's the forward rate alone, in the high-pressure limit, so a small molecule at a reactor's pressure can be far slower, and a surface far faster. The rates aren't checked against measurements, and an error of 10 kJ/mol changes one 8-fold at 300 °C. The methods share their entropies, whose error can be tenfold too, and isn't in the spread.", "200 °C": {"log10_of_the_rate_per_s": {"ωB97M-V": 1.7, "PBE0-D3(BJ)": 2.0, "r²SCAN-D4": 3.7, "ωB97M(2)": 1.2, "CCSD(T)": 0.6}, "spread_across_methods_in_powers_of_ten": 3.1, "in_ωB97M-V": {"set_by": "the saddle", "ΔH_kJ_per_mol": 6, "log10_of_the_prefactor_of_exp(−ΔH/RT)_per_s": 2.4}}, "300 °C": {"log10_of_the_rate_per_s": {"ωB97M-V": 1.9, "PBE0-D3(BJ)": 2.1, "r²SCAN-D4": 3.5, "ωB97M(2)": 1.5, "CCSD(T)": 1.0}, "spread_across_methods_in_powers_of_ten": 2.5, "in_ωB97M-V": {"set_by": "the saddle", "ΔH_kJ_per_mol": 6, "log10_of_the_prefactor_of_exp(−ΔH/RT)_per_s": 2.5}}, "400 °C": {"log10_of_the_rate_per_s": {"ωB97M-V": 2.0, "PBE0-D3(BJ)": 2.3, "r²SCAN-D4": 3.4, "ωB97M(2)": 1.7, "CCSD(T)": 1.3}, "spread_across_methods_in_powers_of_ten": 2.2, "in_ωB97M-V": {"set_by": "the saddle", "ΔH_kJ_per_mol": 6, "log10_of_the_prefactor_of_exp(−ΔH/RT)_per_s": 2.5}}}, "species": [{"species": "Ga(tBu)3", "name": "tris(tert-butyl)gallium", "formula": "C12H27Ga", "spin": "singlet", "starts_relaxed": {"by the learned potential": 32, "by DFT, until clearly higher": 2}, "in_PBE0-D3(BJ)": {"bonds_to_the_centre": [{"ligand": "tBu", "count": 3, "distances_Å": {"Ga–C": 2.016}, "bond_order": 0.81, "relaxed_force_constant_N_per_m": 185, "ligand's_intrinsic_charge_e": -0.25}], "angles_degrees": {"C–Ga–C": [120]}, "centre's_charge_e": {"intrinsic": 0.76, "Bader": 1.24}, "dipole_moment_D": 0.1, "highest_filled_level_eV": -6.3, "orbital_gap_eV": 5.49, "zero_point_energy_kJ_per_mol": 951.9, "entropy_at_298_K_J_per_mol_K": 569, "strongest_harmonic_infrared_bands_[cm⁻¹,km/mol]": [[2995, 606], [3069, 145], [3079, 127], [3102, 68], [3117, 74]], "atoms_Å": "Ga 0.000 0.000 0.000; C 0.503 -1.222 2.508; C 0.901 0.075 1.802; C 0.462 1.251 2.665; C 2.419 0.127 1.663; H 0.977 -1.274 3.498; H -0.578 -1.290 2.669; H 0.814 -2.112 1.956; H 0.759 2.210 2.235; H -0.618 1.277 2.823; H 0.932 1.182 3.656; H 2.754 1.038 1.157; H 2.887 0.124 2.658; H 2.819 -0.725 1.114; C -0.596 -2.459 -1.276; C 0.531 -1.425 -1.323; C 1.842 -2.122 -0.985; C 0.639 -0.862 -2.736; H -1.567 -2.032 -1.538; H -0.690 -2.923 -0.290; H -0.396 -3.269 -1.992; H 2.027 -2.935 -1.701; H 2.695 -1.442 -1.044; H 1.838 -2.566 0.012; H -0.291 -0.409 -3.079; H 0.889 -1.668 -3.441; H 1.429 -0.111 -2.819; C -1.399 2.582 -0.014; C -1.646 1.112 -0.340; C -2.170 1.021 -1.767; C -2.713 0.557 0.606; H -2.321 3.159 -0.166; H -1.087 2.734 1.019; H -0.636 3.022 -0.663; H -3.107 1.588 -1.857; H -1.469 1.445 -2.490; H -2.385 -0.005 -2.072; H -2.414 0.617 1.655; H -2.955 -0.488 0.387; H -3.645 1.129 0.503"}}, {"species": "HF", "name": "hydrogen fluoride", "formula": "HF", "smiles": "F", "spin": "singlet"}, {"species": "Ga(tBu)2F", "name": "bis(tert-butyl)fluorogallium", "formula": "C8H18FGa", "spin": "singlet", "starts_relaxed": {"by the learned potential": 32, "by DFT, until clearly higher": 3}, "in_PBE0-D3(BJ)": {"bonds_to_the_centre": [{"ligand": "tBu", "count": 2, "distances_Å": {"Ga–C": 1.98}, "bond_order": 0.8, "relaxed_force_constant_N_per_m": 207, "ligand's_intrinsic_charge_e": -0.22}, {"ligand": "F", "count": 1, "distances_Å": {"Ga–F": 1.781}, "bond_order": 0.67, "relaxed_force_constant_N_per_m": 331, "ligand's_intrinsic_charge_e": -0.58}], "angles_degrees": {"C–Ga–C": [140], "C–Ga–F": [110]}, "centre's_charge_e": {"intrinsic": 1.02, "Bader": 1.44}, "dipole_moment_D": 2.63, "highest_filled_level_eV": -6.68, "orbital_gap_eV": 5.93, "zero_point_energy_kJ_per_mol": 639.2, "entropy_at_298_K_J_per_mol_K": 497, "strongest_harmonic_infrared_bands_[cm⁻¹,km/mol]": [[619, 93], [1500, 67], [3006, 295], [3078, 159], [3110, 71]], "atoms_Å": "Ga 0.000 0.000 0.000; C -1.410 0.674 -2.382; C 0.005 0.293 -1.958; C 0.951 1.457 -2.241; C 0.465 -0.949 -2.710; H -2.122 -0.141 -2.224; H -1.773 1.549 -1.840; H -1.425 0.912 -3.453; H 0.655 2.361 -1.704; H 1.986 1.226 -1.973; H 0.942 1.691 -3.314; H 1.478 -1.250 -2.433; H -0.195 -1.803 -2.537; H 0.466 -0.754 -3.791; C -0.781 -1.810 2.041; C 0.498 -1.382 1.327; C 1.155 -2.586 0.665; C 1.453 -0.749 2.334; H -0.542 -2.538 2.827; H -1.493 -2.291 1.364; H -1.284 -0.965 2.516; H 1.412 -3.338 1.422; H 0.496 -3.069 -0.061; H 2.080 -2.318 0.148; H 2.400 -0.450 1.874; H 1.016 0.132 2.809; H 1.693 -1.472 3.125; F -0.663 1.430 0.829"}}, {"species": "isobutane", "name": "isobutane", "formula": "C4H10", "smiles": "CC(C)C", "spin": "singlet"}], "run_times": ["search over shapes, conformers and spins, with the learned potential OrbMol-v2, 4 runs (2 to 40 atoms): 10 to 308 s each on 4 vCPUs (AMD EPYC).", "PBE0-D3(BJ) relaxations and vibrations, in the DFT code, 2 runs (28 to 40 atoms): 320 to 389 s each on 16 vCPUs (AMD EPYC).", "single points in four functionals, with PBE0's charges and bond orders, in the DFT code, 3 runs (28 to 42 atoms): 115 to 294 s each on 16 vCPUs (AMD EPYC).", "PBE0-D3(BJ) relaxations and vibrations, in the DFT code, 2 runs (2 to 14 atoms): 4 to 44 s each on 4 vCPUs (AMD EPYC).", "single points in four functionals, with PBE0's charges and bond orders, in the DFT code, 2 runs (2 to 14 atoms): 9 to 52 s each on 4 vCPUs (AMD EPYC).", "CCSD(T) in a triple-zeta basis, and MP2 in a quadruple-zeta one, in the DFT code, 3 runs (28 to 42 atoms): 43 to 126 s each on one H200.", "CCSD(T) in a triple-zeta basis, and MP2 in a quadruple-zeta one, in the DFT code (2 atoms): 3 s on 4 vCPUs (AMD EPYC).", "CCSD(T) in a triple-zeta basis, and MP2 in a quadruple-zeta one, in the DFT code (14 atoms): 26 s on 16 vCPUs (AMD EPYC).", "search for the saddle point, with the learned potential OrbMol-v2 (42 atoms): 2,221 s on 4 vCPUs (AMD EPYC).", "PBE0-D3(BJ) saddle search and vibrations, in the DFT code (42 atoms): 372 s on 16 vCPUs (AMD EPYC)."]}